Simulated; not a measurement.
{"formula": "Na2UI6", "space_group": "R-3", "property": "electric field gradients and quadrupole couplings", "method": {"name": "r²SCAN+rVV10", "program": "dft", "known_error": "In our tests on 74 crystals, none a known magnet or with a U, 83 quadrupole couplings lay typically 10% from the measured ones, but small ones can be far off, and in four salts with nearly degenerate d orbitals Fe's Mössbauer splittings were mostly 1.6 to 3 times too large."}, "notes": ["The gradients are for atoms at rest. Vzz is the tensor's principal value of largest size. A coupling is the size of eQVzz/h, for the isotope's tabulated quadrupole moment Q (Stone, IAEA, INDC(NDS)-0833, 2021).", "Spin–orbit coupling is left out, which can move the gradients at and beside U and I. In our tests it moved some heavy elements' by next to nothing, and Bi's in Bi₂Se₃ by over half.", "The gradients are those of the magnetic state, whose order, uneven filling of the orbitals or slight distortion can give a site a gradient or an asymmetry that the structure's symmetry forbids. Where it makes a site's atoms differ, the largest is given. An NQR line leaves out the hyperfine field of that order, which would split it.", "The remaining notes are on the crystal's structure and ground state.", "A partly filled 5f shell has several states in r²SCAN, and a calculation can end in one that is up to 0.1 eV per atom above the lowest, with another gap and another ranking of the magnetic orders.", "The ground state's moments on uranium are the spins alone, without the orbital moments that spin–orbit coupling brings. The real moments on uranium, and their order, may be quite different, or they may vanish.", "r²SCAN puts the filled 5f levels of uranium too high and the empty ones too low, so the real gap may be much wider than r²SCAN's, as it was by 1.5 to 2 eV in our tests of three dioxides.", "With spin–orbit coupling a gap in r²SCAN+rVV10 is usually too narrow, so it needn't be nearer the real one than the gap without.", "r²SCAN+rVV10 can choose the wrong magnetic order, or give one to a crystal that really has none."], "caution": "The crystal's structure or ground state is in some doubt; see the notes after the results.", "structure": {"cell": {"a": 7.714, "c": 20.765}, "sites": [["Na", "6c", 0, 0, 0.3311], ["U", "3a", 0, 0, 0], ["I", "18f", 0.005, 0.3201, 0.0853]], "relaxed_in": "r²SCAN+rVV10", "starting_structure": "a calculated one from the Materials Project"}, "values": {"sites": {"Na": {"Vzz_1e21_V_per_m2": 0.041, "asymmetry": 0.03, "isotope": "23Na", "quadrupole_coupling_size_MHz": 0.104, "highest_NQR_line_MHz": 0.052}, "U": {"Vzz_1e21_V_per_m2": null}, "I": {"Vzz_1e21_V_per_m2": 10.5, "asymmetry": 0.09, "Vzz_axis": "towards a neighbouring U", "isotope": "127I", "quadrupole_coupling_size_MHz": 175, "highest_NQR_line_MHz": 52.5}}}, "ground_state": {"method": "r²SCAN+rVV10", "program": "dft", "energy_above_hull_meV_per_atom": 0, "magnetic_order": "antiferromagnetic", "kind_of_order_is_decided_in_this_method": false}, "notes_on_the_results": {"notes": ["In 10²¹ V/m², Vzz comes out as +6.86 (asymmetry 0.31) at U. That isn't given as a value, since the f shell may be partly filled, and this calculation can't be relied on for which of its orbitals are filled.", "Among the atoms of I, Vzz lies along 3 different directions.", "By Löwdin's projections, I's p orbital along the axis of Vzz holds 1.69 electrons, and the two across it 1.83 each on average. These counts move charge from anions to cations, so they compare only between sites with like neighbours, and to about 0.03 electron. In our tests an imbalance of under 0.2 electron followed the gradient poorly.", "The remaining notes are on the crystal's structure and ground state.", "The magnetic order is undecided, since the states that were compared may fill their orbitals differently.", "In its magnetic order, a distortion strains the crystal by up to 0.4% and shifts atoms by up to 0.01 Å, which is averaged out in the structure that is given.", "The ground state's band edges weren't searched for again with spin–orbit coupling, so its gap with that may be too wide."]}, "run_times": {"this_property": ["r²SCAN+rVV10 single point with electric field gradients (18 atoms, 200 k-points, spin-polarised): 3.5 min on 16 vCPUs (AMD EPYC).", "r²SCAN+rVV10 single point (18 atoms, 200 k-points, spin-polarised): 8.2 min on 16 vCPUs (Intel Xeon).", "Together these used 3.1 vCPU-hours."]}}